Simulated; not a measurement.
{"formula": "PbAlO(BO3)", "space_group": "Pnma", "property": "relaxed structure and ground state", "method": {"name": "AM05", "program": "VASP 6.6.1", "in_general": "The crystal is relaxed with density functional theory in VASP, a plane-wave PAW code, using AM05, a GGA functional, with spin. DFT starts from a learned potential's guess (PET-MAD or PET-OMat) where that lies near the starting structure, and from the starting structure too where the guess goes far. A few collinear magnetic orders are tried wherever a moment survives, and the relaxation keeps the starting symmetry unless such an order lowers it. All this is at 0 K, for perfectly ordered crystals, without zero-point energy, spin–orbit coupling, a Hubbard U or long-range dispersion forces. VASP gives the energies, forces and stresses, and our own optimiser moves the atoms and the cell, with the stress corrected for the finite cutoff.", "caveats": ["Spin–orbit coupling, which is left out, may narrow this gap. In our tests on 186 insulators with lead, pooled over methods from PBE and r²SCAN to hybrids and G₀W₀, it took 0.3 eV off the gap in the median, and up to 1.4."]}, "values": {"volume_Å3_per_atom": 11.75, "density_g_per_cm3": 6.24, "band_gap_eV": 3.07, "least_direct_gap_eV": 3.22, "magnetic_order": "none"}, "structure": {"cell": {"a": 7.103, "b": 5.774, "c": 8.022}, "sites": [["Pb", "4c", 0.0751, 0.25, 0.3624], ["Al", "4a", 0, 0, 0], ["B", "4c", 0.2712, 0.25, 0.7576], ["O", "4c", 0.1631, 0.25, 0.9004], ["O", "4c", 0.4037, 0.25, 0.3874], ["O", "8d", 0.1721, 0.5443, 0.1845]], "relaxed_in": "AM05", "starting_structure": "a measured one from the Crystallography Open Database", "before_relaxation": {"space_group": "Pnma", "cell": {"a": 6.921, "b": 5.713, "c": 8.021}, "sites": [["Pb", "4c", 0.0623, 0.25, 0.3619], ["Al", "4a", 0, 0, 0], ["B", "4c", 0.2701, 0.25, 0.7585], ["O", "4c", 0.1669, 0.25, 0.9039], ["O", "4c", 0.4002, 0.25, 0.3885], ["O", "8d", 0.1722, 0.5436, 0.1844]]}}, "measured": ["Measured at an unlisted temperature: a = 6.921 Å, b = 5.713 Å and c = 8.021 Å (Park et al., Solid State Sciences 5, 565, 2003; COD 1533961). The relaxed volume is 3.7% larger. In the measured cell, the relaxed fractional coordinates put every atom within 0.09 Å of its measured place."], "notes_on_the_results": {"notes": ["Relaxed PbAlO(BO₃): space group Pnma, 28 atoms in the primitive cell, 11.75 Å³ per atom, 6.24 g/cm³", "Neighbours: Pb has 4 O (2 at 2.32 and 2 at 2.34 Å) [PbO₄, all to one side, with angles of 68, 76, 94 and 126°]. Al has 6 O (2 at 1.84, 2 at 1.94 and 2 at 2.02 Å) [AlO₆ octahedron, angles 81 to 99°]. B has 3 O at 1.38 Å. O1 has 1 B at 1.38 Å and 2 Al at 2.02 Å. O2 has 2 Al at 1.84 Å (104° apart) and 2 Pb at 2.34 Å. O3 has 1 B at 1.38 Å, 1 Al at 1.94 Å (B–O–Al 128°) and 1 Pb at 2.32 Å. The shortest Al–Al distance is 2.89 Å, Pb–Al 3.29 Å and Pb–Pb 3.79 Å.", "Elemental O couldn't be calculated in AM05, so there is no formation energy.", "Magnetism: no moments survive from a start with parallel spins.", "Band gap (AM05): 3.07 eV, indirect, from Γ to a point near k = (0.04, 0.23, 0.29). The least direct gap is 3.22 eV, at a point near k = (0, 0.13, 0). Spin–orbit coupling, which is left out, may narrow this gap. In our tests on 186 insulators with lead, pooled over methods from PBE and r²SCAN to hybrids and G₀W₀, it took 0.3 eV off the gap in the median, and up to 1.4. Here k is in the reciprocal axes of the conventional cell."]}, "run_times": {"this_calculation": ["VASP, AM05 single point, 2 runs (28 atoms): 98 s (16 k-points, spin-polarised, light settings) and 2.4 min (72 k-points) on 32 vCPUs (AMD EPYC).", "The learned potential PET-OMat, finite-difference Hessian to precondition DFT's relaxation (28 atoms): 10 s on 4 vCPUs (AMD EPYC).", "VASP, AM05 relaxation (28 atoms, 16 k-points, 3 steps): 2.6 min on 32 vCPUs (AMD EPYC).", "VASP, AM05 single point with band energies (28 atoms, 36 k-points, bands at 77 k-points): 6.7 min on 32 vCPUs (AMD EPYC).", "Together these used 7.1 vCPU-hours."]}}